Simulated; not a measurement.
{"formula": "ScSb3S6", "space_group": "P2_1/m", "property": "vacancy", "of": {"defect": "Sb vacancy", "site": ["Sb", "2e", 0.5734, 0.25, 0.1648], "charge": 0}, "method": {"name": "r²SCAN+rVV10 supercell, relaxed in a fixed cell", "program": "dft", "known_error": "In 25 pure metals the vacancy's energy was 0.3 eV from the measured one on average and up to 1.1 eV off, and five vacancies other than O's in compounds with a gap were 0.2 to 1.1 eV too low; no alloy or metallic compound was checked, and of magnetic compounds only two oxides, whose O vacancies were 0.3 and 0.9 eV too high."}, "notes": ["It is in a supercell of 60 atoms that repeats every 11.0 Å.", "In the compound the chemical potential of Sb is at most its element's, and wherever it is lower, the vacancy costs less by as much.", "This functional tends to spread holes that may really be localised, with a distortion and a deep level, and no starting structure was made to localise a single one.", "Only the neutral defect was calculated, though in a crystal with a gap a charged one may cost less.", "An element's sites are numbered in the order in which the structure lists them.", "The values leave out spin–orbit coupling.", "The remaining notes are on the crystal's structure and ground state.", "Without spin–orbit coupling, a narrow gap in r²SCAN+rVV10 of a compound of Sb, Te, Hg or Tl can be too wide as well as too narrow."], "caution": "Some of these results are doubtful; see the notes after them.", "values": {"formation_energy_with_its_atom_put_in_its_element_eV": 1.79, "the_same_with_no_atom_moved_eV": 3.4, "element_as": "rhombohedral Sb (space group R-3m)", "change_of_net_moment_muB": null}, "structure": {"cell": {"a": 10.998, "b": 3.721, "c": 11.532, "beta": 97.74}, "sites": [["Sc", "2e", 0.1814, 0.25, 0.0227], ["Sb", "2e", 0.3367, 0.25, 0.4043], ["Sb", "2e", 0.5734, 0.25, 0.1648], ["Sb", "2e", 0.9869, 0.25, 0.7122], ["S", "2e", 0.1138, 0.25, 0.4342], ["S", "2e", 0.2728, 0.25, 0.7954], ["S", "2e", 0.6306, 0.25, 0.4496], ["S", "2e", 0.6298, 0.25, 0.9667], ["S", "2e", 0.7981, 0.25, 0.8036], ["S", "2e", 0.9544, 0.25, 0.1003]], "relaxed_in": "r²SCAN+rVV10", "starting_structure": "a calculated one from the Alexandria database"}, "ground_state": {"method": "r²SCAN+rVV10", "program": "dft", "energy_above_hull_meV_per_atom": 50, "magnetic_order": "none"}, "notes_on_the_results": {"notes": ["Of the sites that DFT relaxed, the cheapest is Sb2. In the unrelaxed cell, electrons or holes crowd the bands, for which our own rough estimate has taken 0.23 eV off. Without such corrections, relaxing gains 1.72 eV.", "Relaxing moves the nearest atoms: 3 S by between 0.48 Å inwards and 0.11 Å outwards. The only distance that shortens by 0.4 Å or more, to under 3.6 Å, is S–S, from 3.37 to 2.07 Å.", "It has no moment in this cell, where both spins share an odd number of electrons equally, though a lone vacancy would have at least one unpaired. The crystal's gap in r²SCAN+rVV10 is 0.96 eV, and the vacancy leaves 1.0 holes in the valence band or near it. Electrons or holes crowd the band of so small a cell, and an estimate of that, 0.12 eV, has been taken off the energy. Even so, the vacancy's energy can lie 0.5 eV from a lone one's.", "A learned potential (PET-OMat) gave DFT its first guesses. It also pushed the atoms around this vacancy to look for other minima, and the lowest that it reached in that way led DFT to the form that counts. Such a search can miss a still lower one. 23 further starting structures for DFT had a new bond between two of the vacancy's anions, or one anion moved into the empty site. Those gave no clearly lower form. Also relaxed: Sb3 from its first guess, 0.03 eV higher (its largest move is Sb's 0.62 Å and its shortest new contact is S–S at 2.08 Å); Sb3 from a pushed guess, 0.10 eV higher (its largest move is S's 0.96 Å and its shortest new contact is S–S at 2.09 Å); Sb1 from its first guess, 0.16 eV higher (its largest move is Sb's 0.40 Å and its shortest new contact is S–Sb at 2.54 Å); Sb3 from a starting structure with bonded anions, 0.20 eV higher; Sb1 from a pushed guess, 0.26 eV higher; Sb2 from a starting structure with an anion in the empty site, 0.28 eV higher; Sb1 from a starting structure with bonded anions, 0.40 eV higher; Sb1 from a starting structure with an anion in the empty site, 0.48 eV higher; Sb3 from a starting structure with bonded anions, 0.54 eV higher; Sb1 from a starting structure with bonded anions, 0.66 eV higher; Sb2 from its first guess, 0.68 eV higher; Sb2 from a starting structure with bonded anions, 0.81 eV higher; and 8 more."]}, "run_times": {"this_property": ["The learned potential PET-OMat, relaxations of a supercell with a vacancy (59 atoms, 3 defect positions): 72 s on 16 vCPUs (AMD EPYC).", "r²SCAN+rVV10 relaxation in a fixed cell, 43 runs (8 k-points): from 35 s (59 atoms, spin-polarised, 5 steps) to 3.7 min (59 atoms, spin-polarised, 14 steps) on 16 vCPUs, summing to 65 min.", "r²SCAN+rVV10 single point, 72 runs: from 18 s (20 atoms, 108 k-points) to 2.5 min (59 atoms, 8 k-points, spin-polarised) on 16 vCPUs, summing to 76 min.", "r²SCAN+rVV10 single point (20 atoms, 24 k-points): 25 s on 4 vCPUs (Intel Xeon).", "Together these used 38 vCPU-hours.", "Its runs, timed or not, include those on the perfect crystal, but not any shared ones behind its element's energy."]}}